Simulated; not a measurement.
{"material": "amorphous SiO₂/largely crystalline HfO₂ with an oxide layer of 50% Al and 50% W", "family": "dipole layers between amorphous silica and largely crystalline hafnia", "design": {"dopant": "Al", "codopant": "W", "share": 50}, "added_cations_1e14_per_cm2": {"Al": 3.63, "W": 3.63}, "method": "Learned potentials made this structure. NEP89 quenched the two films, and PET-MAD relaxed them, and then, with every mass set to 25 u, melted the middle of the stack at 5000 K, held it at 3200 K for 4.5 ps, cooled it to 1400 K in 9 ps and then to 100 K, and relaxed it. r²SCAN at 500 eV (PAW, Γ point, dipole correction) then relaxed it for up to 12 steps, towards 0.12 eV/Å. Atoms tagged 0 stayed where the potentials put them, and those tagged 2 moved as one body. The undoped stacks' and crystalline oxides' values were calculated beforehand in the DFT code, with the same PAW files. A threshold shift is the vacuum step of a blank, which is the same stack with a layer of HfO₂, less this stack's.", "check_against_measurements": "This method missed its check: for six elements, differences between mean shifts were 0.32 V off, where 0.25 was allowed and predicting no change gives 0.44. That supports a large change's direction, and not its size. The other quantities are unchecked. Measured with Al alone, in other stacks: +40 mV for each 10¹⁴/cm² (Suarez-Segovia et al., IEEE Electron Device Letters), and +0.12 V for 0.56 nm of its oxide (Zheng et al., IEEE Transactions on Electron Devices, 2022). No measured shift was compared for W.", "limits": "There is no silicon channel, gate metal or fixed charge, and the layer was put at the interface by hand. The potentials have no explicit long-range electrostatics. PET-MAD's energies favour large dipoles more than r²SCAN's do, so it probably exaggerates differences between layers. The slab's free faces can set its gap. The melt's height is fixed by an assumed volume for each oxide, which the added thickness mostly repeats.", "note": "This is one small glass. Its step scatters from glass to glass by 0.6 to 1.2 V, depending on the layer, so only the mean of many is a prediction. A state's shares are as the DFT code divides it among the atoms, and another division would give other shares.", "zero_of_the_shifts": "The blank only adds HfO₂ to HfO₂, which should shift nothing, yet its vacuum step lies 0.26 ± 0.05 V from that of the stack with no layer, for an unknown cause. So the zero of these shifts is unsure by about that much, and those from the blank were mostly more negative than the measured ones.", "threshold_shift_of_all_cells_V": {"mean": 0.095, "standard_error": 0.073, "cells": 124, "mean_from_the_stack_with_no_layer": 0.362}, "r2SCAN": {"vacuum_step_hafnia_less_silica_eV": -0.603, "slab_gap_eV": 2.742, "highest_filled_state_shares": {"O": 0.95, "Si": 0.0, "Hf": 0.03, "Al": 0.02, "W": 0.0}, "lowest_empty_state_shares": {"O": 0.4, "Si": 0.02, "Hf": 0.0, "Al": 0.01, "W": 0.57}, "threshold_shift_V": -1.02, "largest_force_left_eV_per_angstrom": 0.071, "dopants": {"Al": {"effective_coordination_number": 4.24, "oxygen_bond_angstrom": 1.811, "share_of_its_oxygens_on_Si": 0.25, "share_of_its_oxygens_on_Hf": 0.44}, "W": {"effective_coordination_number": 4.46, "oxygen_bond_angstrom": 1.827, "share_of_its_oxygens_on_Si": 0.26, "share_of_its_oxygens_on_Hf": 0.42}}, "Si_O_Si_bridges": 43, "oxygens_on_one_Si": 10, "O_O_bonds": 0}, "structure_from_the_learned_potentials": {"cell_angstrom": [10.5, 10.5, 29.0], "elements": "O Si O Si O O O Si Si Si Si O O O O O O O Si O O O O O O O O Si Si O O O Si Si Si Si O O O O O Si O Si Si O O Si O O O Si Si Si O O Si O O O O O O O O O O Si Si O O Si O O O O Hf O Hf O Hf O O O O O O O Hf O O O O Hf O Hf Hf Hf Hf Hf O O O O O O O O Hf Hf O O O O O O O O Hf Hf O O Hf O Hf O O Hf O Hf O Hf O O Hf O Hf O Hf Hf O Hf O O Al W O O O Al O Al O W W Al O O O O O O O O O W O O O O", "tags": "11100011011101111000110011011101001011001111000111100000000100000100000112211211111112122112122122112222121111211122211212222222211211212212112211111111111111111111111111", "positions_angstrom": [[0.317, 2.145, 10.433], [1.629, 6.052, 12.368], [4.647, 3.075, 11.931], [8.991, 2.382, 6.239], [5.299, 9.043, 7.138], [9.316, 6.219, 5.153], [1.11, 2.264, 16.534], [9.346, 2.083, 11.012], [4.609, 7.704, 7.721], [3.645, 3.89, 12.948], [5.554, 1.867, 11.372], [2.396, 9.572, 10.516], [9.418, 9.768, 7.501], [9.288, 1.345, 12.46], [6.887, 5.626, 9.507], [2.472, 3.04, 13.629], [4.22, 5.185, 9.516], [3.86, 3.095, 8.027], [1.38, 1.75, 6.598], [6.755, 5.609, 5.146], [5.364, 8.84, 12.651], [4.907, 7.606, 9.317], [10.026, 8.776, 5.152], [5.055, 3.831, 5.887], [8.796, 3.566, 11.262], [8.554, 1.181, 9.941], [8.08, 2.36, 7.593], [5.423, 6.179, 10.006], [9.432, 5.061, 11.338], [8.472, 6.018, 12.192], [10.437, 7.407, 7.351], [6.328, 2.318, 9.994], [5.292, 5.45, 5.819], [2.692, 6.386, 6.17], [3.439, 0.249, 10.168], [8.342, 5.941, 8.779], [5.414, 6.303, 11.593], [9.544, 5.545, 9.778], [0.071, 2.704, 6.512], [8.96, 0.892, 5.535], [1.874, 3.952, 9.442], [1.632, 2.363, 9.573], [0.38, 5.065, 12.07], [1.008, 8.849, 10.96], [9.948, 10.167, 6.003], [8.339, 5.241, 7.338], [8.464, 3.611, 5.32], [7.391, 1.605, 8.907], [0.386, 9.742, 12.222], [9.403, 9.508, 14.482], [6.425, 1.247, 12.677], [4.161, 2.634, 6.505], [5.199, 0.071, 7.653], [8.218, 5.172, 5.719], [0.951, 0.298, 6.0], [2.693, 2.35, 5.833], [10.4, 7.28, 5.72], [2.547, 5.174, 7.263], [3.906, 0.121, 8.632], [10.437, 8.733, 9.726], [8.208, 7.57, 8.62], [5.4, 6.366, 7.186], [3.919, 6.022, 5.136], [6.625, 0.3, 8.361], [1.715, 1.569, 8.162], [9.364, 1.633, 15.127], [4.995, 1.237, 6.527], [9.597, 8.398, 8.351], [3.162, 4.442, 8.591], [3.12, 7.67, 7.064], [1.366, 6.71, 5.319], [8.32, 5.998, 13.831], [5.044, 6.102, 20.082], [1.885, 9.606, 23.86], [1.886, 6.108, 23.864], [3.645, 2.867, 16.039], [4.371, 4.218, 19.664], [1.883, 2.606, 23.86], [9.083, 7.822, 19.828], [0.195, 6.101, 20.199], [4.572, 0.804, 19.612], [2.558, 4.683, 18.912], [5.361, 3.818, 17.881], [8.144, 6.062, 19.646], [4.008, 0.45, 14.108], [4.29, 4.359, 21.85], [8.014, 7.844, 16.76], [9.54, 4.364, 21.849], [3.036, 7.857, 23.436], [5.431, 9.544, 20.269], [0.233, 9.821, 16.655], [9.543, 7.856, 21.851], [3.196, 9.978, 18.968], [3.032, 0.857, 23.433], [6.811, 0.859, 22.047], [1.208, 6.101, 18.374], [0.45, 9.606, 22.33], [5.701, 6.108, 22.335], [4.373, 7.986, 19.522], [9.831, 8.017, 16.089], [9.536, 0.863, 21.848], [1.565, 4.359, 22.046], [9.576, 9.61, 23.798], [9.574, 2.611, 23.8], [0.076, 4.392, 18.216], [9.578, 6.108, 23.806], [5.773, 0.947, 18.099], [10.335, 7.802, 18.218], [1.379, 9.398, 18.423], [9.27, 4.429, 19.771], [6.815, 4.36, 22.044], [3.34, 5.683, 16.486], [0.285, 2.724, 20.218], [5.213, 7.942, 17.751], [4.286, 0.858, 21.85], [7.137, 6.108, 23.863], [4.327, 9.609, 23.808], [3.191, 2.333, 19.398], [7.062, 2.423, 18.24], [8.282, 0.859, 23.432], [5.954, 5.606, 16.131], [4.327, 6.106, 23.804], [8.286, 7.857, 23.434], [1.57, 7.858, 22.044], [3.032, 4.356, 23.434], [7.134, 2.61, 23.861], [6.817, 7.857, 22.046], [5.697, 2.609, 22.334], [7.136, 9.607, 23.861], [9.401, 0.747, 19.721], [0.311, 9.523, 20.172], [5.698, 9.607, 22.335], [8.251, 2.617, 19.852], [8.268, 9.604, 19.77], [0.447, 2.609, 22.331], [8.231, 3.563, 17.11], [8.284, 4.359, 23.434], [1.561, 0.858, 22.044], [1.462, 2.837, 18.569], [0.449, 6.109, 22.334], [5.617, 2.647, 20.202], [6.194, 7.636, 16.121], [4.292, 7.864, 21.853], [4.324, 2.608, 23.802], [2.243, 2.201, 15.139], [5.119, 3.993, 15.944], [2.763, 1.676, 10.463], [4.612, 4.479, 14.146], [4.758, 0.441, 11.11], [8.294, 3.148, 15.422], [9.482, 6.849, 14.523], [5.452, 7.093, 13.099], [2.655, 8.542, 16.311], [10.228, 0.318, 13.669], [2.72, 6.998, 15.482], [10.187, 1.058, 16.764], [1.442, 7.356, 11.415], [6.91, 6.842, 14.058], [2.424, 7.586, 19.014], [1.794, 6.692, 13.868], [6.25, 9.621, 15.082], [8.354, 4.46, 14.307], [6.415, 2.831, 15.509], [0.633, 0.89, 18.51], [4.383, 7.306, 14.564], [5.536, 10.334, 13.615], [1.288, 0.772, 14.376], [2.966, 5.157, 12.166], [8.7, 1.08, 17.803], [0.939, 6.64, 16.356]]}, "structure_after_r2SCAN": {"cell_angstrom": [10.5, 10.5, 29.0], "elements": "O Si O Si O O O Si Si Si Si O O O O O O O Si O O O O O O O O Si Si O O O Si Si Si Si O O O O O Si O Si Si O O Si O O O Si Si Si O O Si O O O O O O O O O O Si Si O O Si O O O O Hf O Hf O Hf O O O O O O O Hf O O O O Hf O Hf Hf Hf Hf Hf O O O O O O O O Hf Hf O O O O O O O O Hf Hf O O Hf O Hf O O Hf O Hf O Hf O O Hf O Hf O Hf Hf O Hf O O Al W O O O Al O Al O W W Al O O O O O O O O O W O O O O", "tags": "11100011011101111000110011011101001011001111000111100000000100000100000112211211111112122112122122112222121111211122211212222222211211212212112211111111111111111111111111", "positions_angstrom": [[0.471, 1.967, 10.504], [1.786, 5.952, 12.212], [4.836, 2.999, 11.881], [8.991, 2.382, 6.239], [5.299, 9.043, 7.138], [9.316, 6.219, 5.153], [1.539, 1.797, 16.295], [9.457, 1.931, 10.953], [4.609, 7.704, 7.721], [3.78, 3.753, 12.877], [5.679, 1.749, 11.373], [2.449, 9.562, 10.508], [9.418, 9.768, 7.501], [9.304, 1.16, 12.364], [6.892, 5.613, 9.489], [2.685, 2.79, 13.516], [4.229, 5.188, 9.491], [3.86, 3.095, 8.027], [1.38, 1.75, 6.598], [6.755, 5.609, 5.146], [5.381, 8.815, 12.699], [4.917, 7.606, 9.309], [10.026, 8.776, 5.152], [5.055, 3.831, 5.887], [8.951, 3.438, 11.135], [8.704, 1.074, 9.814], [8.08, 2.36, 7.593], [5.435, 6.173, 9.978], [9.547, 4.946, 11.216], [8.519, 5.852, 12.037], [10.437, 7.407, 7.351], [6.489, 2.232, 10.042], [5.292, 5.45, 5.819], [2.692, 6.386, 6.17], [3.496, 0.23, 10.178], [8.342, 5.941, 8.779], [5.43, 6.301, 11.558], [9.595, 5.488, 9.678], [0.071, 2.704, 6.512], [8.96, 0.892, 5.535], [1.879, 3.929, 9.441], [1.71, 2.331, 9.587], [0.482, 5.017, 11.959], [1.102, 8.726, 10.872], [9.948, 10.167, 6.003], [8.339, 5.241, 7.338], [8.464, 3.611, 5.32], [7.473, 1.548, 8.893], [0.39, 9.502, 12.114], [9.47, 9.33, 14.385], [6.5, 1.093, 12.7], [4.161, 2.634, 6.505], [5.199, 0.071, 7.653], [8.218, 5.172, 5.719], [0.951, 0.298, 6.0], [2.693, 2.35, 5.833], [10.4, 7.28, 5.72], [2.547, 5.174, 7.263], [3.906, 0.121, 8.632], [10.507, 8.673, 9.666], [8.208, 7.57, 8.62], [5.4, 6.366, 7.186], [3.919, 6.022, 5.136], [6.625, 0.3, 8.361], [1.715, 1.569, 8.162], [9.631, 1.465, 14.969], [4.995, 1.237, 6.527], [9.597, 8.398, 8.351], [3.162, 4.442, 8.591], [3.12, 7.67, 7.064], [1.366, 6.71, 5.319], [8.493, 5.858, 13.672], [5.435, 5.697, 19.826], [2.329, 9.186, 23.596], [2.33, 5.688, 23.6], [3.954, 2.644, 15.871], [4.751, 3.816, 19.437], [2.328, 2.185, 23.596], [9.524, 7.418, 19.577], [0.639, 5.673, 19.912], [4.969, 0.378, 19.356], [2.948, 4.274, 18.702], [5.725, 3.471, 17.652], [8.588, 5.658, 19.403], [4.074, 0.431, 14.302], [4.734, 3.938, 21.587], [8.292, 7.555, 16.62], [9.984, 3.944, 21.585], [3.48, 7.437, 23.172], [5.833, 9.132, 20.013], [0.503, 9.5, 16.418], [9.988, 7.436, 21.587], [3.562, 9.579, 18.768], [3.476, 0.436, 23.169], [7.255, 0.439, 21.783], [1.632, 5.69, 18.065], [0.894, 9.186, 22.067], [6.145, 5.688, 22.071], [4.682, 7.581, 19.373], [10.072, 7.755, 15.89], [9.981, 0.442, 21.584], [2.009, 3.938, 21.782], [10.02, 9.19, 23.535], [10.018, 2.19, 23.536], [0.502, 3.978, 17.903], [10.022, 5.688, 23.542], [6.141, 0.576, 17.818], [10.736, 7.412, 17.939], [1.765, 9.014, 18.153], [9.712, 4.024, 19.492], [7.259, 3.939, 21.781], [3.498, 5.508, 16.433], [0.733, 2.346, 19.955], [5.449, 7.622, 17.579], [4.73, 0.437, 21.586], [7.581, 5.687, 23.599], [4.771, 9.189, 23.544], [3.614, 1.93, 19.156], [7.422, 2.042, 18.086], [8.726, 0.438, 23.168], [6.206, 5.368, 15.987], [4.771, 5.685, 23.54], [8.73, 7.437, 23.171], [2.014, 7.437, 21.78], [3.477, 3.935, 23.17], [7.578, 2.19, 23.598], [7.261, 7.436, 21.782], [6.141, 2.189, 22.07], [7.58, 9.186, 23.597], [9.8, 0.337, 19.486], [0.711, 9.099, 19.926], [6.142, 9.187, 22.071], [8.68, 2.219, 19.658], [8.687, 9.195, 19.495], [0.891, 2.188, 22.067], [8.486, 3.304, 16.973], [8.728, 3.938, 23.17], [2.005, 0.437, 21.78], [1.895, 2.433, 18.31], [0.893, 5.689, 22.071], [6.054, 2.236, 19.923], [6.463, 7.384, 16.002], [4.736, 7.443, 21.589], [4.768, 2.187, 23.539], [2.684, 1.718, 14.898], [5.423, 3.732, 15.764], [2.907, 1.699, 10.434], [4.747, 4.38, 14.052], [4.837, 0.36, 11.091], [8.558, 2.978, 15.272], [9.713, 6.716, 14.236], [5.604, 7.041, 13.06], [2.827, 8.324, 16.22], [10.301, 0.124, 13.549], [2.915, 6.792, 15.357], [10.545, 0.739, 16.558], [1.616, 7.221, 11.201], [7.106, 6.74, 13.931], [2.758, 7.192, 18.816], [2.079, 6.663, 13.655], [6.441, 9.541, 15.049], [8.563, 4.338, 14.198], [6.7, 2.607, 15.192], [1.011, 0.493, 18.29], [4.625, 7.158, 14.549], [5.597, 10.269, 13.698], [1.435, 0.468, 14.114], [3.048, 4.951, 12.047], [9.068, 0.766, 17.581], [1.167, 6.304, 16.033]]}, "run_times": ["melt and quench of 2 cells with the learned potential PET-MAD, 64 runs (170 atoms): 2,884 to 5,459 s each on 4 vCPUs (AMD EPYC).", "r²SCAN relaxation, 127 runs (170 atoms): 126 to 1,342 s each on 16 vCPUs (AMD EPYC, Intel Xeon).", "HSE06 single point, 4 runs (170 atoms): 478 to 1,537 s each on 16 vCPUs (AMD EPYC, Intel Xeon)."]}